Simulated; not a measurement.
{"formula": "Mg5Ni", "space_group": "Pmma", "property": "plasma frequency and Fermi velocity", "method": {"name": "r²SCAN", "program": "The DFT code and BoltzTraP2 26.3.1", "known_error": "In our tests on 28 metals, its plasma frequencies missed the measured ones by 13% in the median and were mostly too high, most of all in the magnets Fe and FeSn, at 1.7 and 2.6 times the measured."}, "notes": ["BoltzTraP2 interpolated the bands from 2632 irreducible k-points. The sums over the Fermi surface are at 300 K, without spin–orbit coupling. The plasma frequency is Drude's, unscreened. All electrons are taken to have one mean free path λ, which isn't calculated. Correlations that make electrons heavier are left out."], "values": {"plasma_frequency_eV": 5.1, "rms_fermi_velocity_1e5_m_per_s": 7.01, "resistivity_times_mean_free_path_1e-16_ohm_m2": 14.0, "lowest_plasma_frequency_eV": 5.02, "highest_plasma_frequency_eV": 5.22, "resistivity_times_mean_free_path_along_best_axis_1e-16_ohm_m2": 13.6, "resistivity_times_mean_free_path_along_worst_axis_1e-16_ohm_m2": 15.1}, "structure": {"cell": {"a": 9.335, "b": 3.275, "c": 7.79}, "sites": [["Mg", "2a", 0, 0, 0], ["Mg", "2e", 0.25, 0, 0.4313], ["Mg", "2f", 0.25, 0.5, 0.0859], ["Mg", "4j", 0.0631, 0.5, 0.6848], ["Ni", "2e", 0.25, 0, 0.8214]], "relaxed_in": "r²SCAN", "starting_structure": "a calculated one from the Alexandria database"}, "ground_state": {"method": "r²SCAN", "program": "dft", "energy_above_hull_meV_per_atom": 58, "magnetic_order": "none"}, "notes_on_the_results": {"notes": ["The plasma frequency is 5.22 eV along a, 5.07 along b and 5.02 along c, with a root mean square of 5.10. On their own k-mesh, these sums have 0.40 states per eV and atom at the Fermi level.", "The resistivity times λ is 13.6 × 10⁻¹⁶ Ω m² along b, 13.6 along a and 15.1 along c, with a harmonic mean of 14.0.", "The remaining notes are on the crystal's structure and ground state.", "Another structure of this formula, one from Alexandria in space group C2/m, lies 18 meV per atom below the crystal."]}, "run_times": {"this_property": ["r²SCAN single point with band energies, 10 runs (12 atoms, 192 k-points): from 7 s (bands at 380 k-points) to 35 s (bands at 1,316 k-points) on 16 vCPUs, summing to 2.4 min.", "BoltzTraP2, band interpolation and Boltzmann transport, 5 runs (12 atoms, 8 bands): from 5 s (69 irreducible k-points) to 34 s (2,632 irreducible k-points) on 4 vCPUs (Intel Xeon), summing to 62 s.", "Together these used 42 vCPU-minutes."]}}